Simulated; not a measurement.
{"formula": "SnF2", "space_group": "C2/m", "property": "band gap", "method": {"name": "HSE06, without phonons or spin–orbit coupling, but for the values that name the coupling", "program": "dft"}, "notes": ["HSE06's band edges were sought on its k-mesh, at points where the ground state's bands lie at or near their edges, and where its own levels pointed to a narrower gap. So a place that symmetry doesn't fix is usually taken from those bands, and is only rough.", "The change that spin–orbit coupling makes to the gap is from HSE06 made self-consistent with it.", "Coordinates of k are in the reciprocal axes of the conventional cell."], "values": {"band_gap_eV": 4.16, "gap_type": "indirect", "valence_top_at": "near k = (0, 0.35, 0)", "conduction_bottom_at": "near k = (0.74, 0, −0.66)", "least_direct_gap_eV": 4.38, "least_direct_gap_at": "near k = (0.47, 0.48, −0.42)", "band_gap_with_spin_orbit_eV": 4.14, "least_direct_gap_with_spin_orbit_eV": 4.35}, "structure": {"cell": {"a": 8.864, "b": 4.357, "c": 6.624, "beta": 125.96}, "sites": [["Sn", "4i", 0.2456, 0, 0.2676], ["F", "4i", 0.0256, 0, 0.8314], ["F", "4i", 0.2931, 0, 0.6497]], "relaxed_in": "r²SCAN+rVV10", "starting_structure": "a calculated one from the Alexandria database"}, "ground_state": {"method": "r²SCAN+rVV10", "program": "dft", "energy_above_hull_meV_per_atom": 46, "band_gap_eV": 3.49, "band_gap_with_spin_orbit_eV": 3.47, "magnetic_order": "none"}, "notes_on_the_results": {"notes": ["The remaining notes are on the crystal's structure and ground state.", "The crystal lies 46 meV per atom above another structure of this formula, one from our own calculations in space group Pbcn.", "Another structure of this formula, a measured one (COD 1523455) in space group C2/c, lies 40 meV per atom below the crystal."], "on_the_method": {"known_error": "In our tests on ten ionic halides to which it gave 4 to 6 eV, HSE06 was 1.1 to 2.6 eV narrower than the measured band gap."}}, "run_times": {"this_property": ["HSE06 single point with band energies, 2 runs (6 atoms): 7 s (45 k-points, bands at 3 k-points) and 11 s (60 k-points, bands at 6 k-points) on 16 vCPUs.", "HSE06+SOC single point with band energies (6 atoms, 45 k-points, bands at 3 k-points): 21 s on 16 vCPUs (AMD EPYC).", "Together these used 10 vCPU-minutes."]}}